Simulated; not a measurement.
{"formula": "C22H32Cl2Cu2N6O10", "space_group": "P-1", "property": "Bader charges", "method": {"name": "r²SCAN+rVV10, with Bader's analysis of the density", "program": "our DFT code", "known_error": "In our tests on over 100 crystals, our DFT code's and VASP's mean charges of an element differed by 0.01 e in the median, and by about 0.3 e at most, in perchlorates, where our DFT code's match a calculation with all the electrons."}, "notes": ["Sites are numbered by element in the order of the structure's list, and are given only where an element's atoms differ by 0.05 e or more.", "A Bader charge is not an oxidation state: in a salt it's usually smaller, and in an alloy it also counts how the atoms share the space.", "Our own script averages the atoms' charges, and gives any maximum of the density on a bond between two like atoms of a non-metal or metalloid to those atoms.", "The remaining notes are on the crystal's structure and ground state.", "Without a U, the gap in r²SCAN+rVV10 of a compound with moments on an open d shell can be several times too narrow.", "r²SCAN+rVV10 can choose the wrong magnetic order, or give one to a crystal that really has none."], "structure": {"cell": {"a": 7.127, "b": 8.532, "c": 10.71, "alpha": 92.99, "beta": 97.91, "gamma": 93.47}, "sites": [["N", "2i", 0.0255, 0.4419, 0.1271], ["N", "2i", 0.1337, 0.1103, 0.1952], ["N", "2i", 0.2811, 0.2398, 0.4223], ["H", "2i", 0.0303, 0.2729, 0.9798], ["H", "2i", 0.0082, 0.078, 0.1392], ["H", "2i", 0.0271, 0.9932, 0.3394], ["H", "2i", 0.0713, 0.4958, 0.8325], ["H", "2i", 0.0944, 0.7935, 0.4702], ["H", "2i", 0.1834, 0.7341, 0.9525], ["H", "2i", 0.1905, 0.8858, 0.2666], ["H", "2i", 0.2239, 0.889, 0.6908], ["H", "2i", 0.2379, 0.0975, 0.1395], ["H", "2i", 0.2283, 0.6329, 0.1674], ["H", "2i", 0.2763, 0.4909, 0.0509], ["H", "2i", 0.3293, 0.0127, 0.4839], ["H", "2i", 0.412, 0.718, 0.8318], ["H", "2i", 0.417, 0.2424, 0.6043], ["H", "2i", 0.4528, 0.072, 0.3594], ["H", "2i", 0.4585, 0.4458, 0.7534], ["Cu", "2i", 0.1475, 0.3316, 0.2779], ["C", "2i", 0.0741, 0.6559, 0.983], ["C", "2i", 0.1599, 0.0034, 0.2997], ["C", "2i", 0.1653, 0.5569, 0.0856], ["C", "2i", 0.1783, 0.7206, 0.5328], ["C", "2i", 0.2116, 0.5694, 0.4829], ["C", "2i", 0.2473, 0.7711, 0.6559], ["C", "2i", 0.3107, 0.4683, 0.5676], ["C", "2i", 0.3185, 0.0762, 0.3975], ["C", "2i", 0.3407, 0.3094, 0.5315], ["C", "2i", 0.3535, 0.6748, 0.7367], ["C", "2i", 0.3813, 0.5247, 0.6921], ["O", "2i", 0.1514, 0.5326, 0.3644], ["O", "2i", 0.1949, 0.2149, 0.7928], ["O", "2i", 0.2642, 0.0128, 0.9321], ["O", "2i", 0.4141, 0.2683, 0.9796], ["O", "2i", 0.496, 0.1086, 0.8103], ["Cl", "2i", 0.3431, 0.1516, 0.8785]], "relaxed_in": "r²SCAN+rVV10", "starting_structure": "a measured one from the Crystallography Open Database"}, "values": {"mean_charges_e": {"N": -1.17, "H": 0.13, "Cu": 1.07, "C": 0.23, "O": -1.08, "Cl": 3.29}, "charges_of_unlike_sites_e": {"N1": -1.09, "N2": -1.13, "N3": -1.28, "H1": 0.04, "H2": 0.44, "H3": 0.03, "H4": 0.42, "H5": 0.05, "H6": 0.07, "H7": 0.06, "H8": 0.05, "H9": 0.44, "H10": 0.07, "H11": 0.07, "H12": 0.04, "H13": 0.09, "H14": 0.09, "H15": 0.06, "H16": 0.06, "C1": 0.31, "C2": 0.34, "C3": 0.29, "C4": -0.05, "C5": 0.75, "C6": -0.08, "C7": 0.0, "C8": 0.34, "C9": 0.68, "C10": -0.05, "C11": -0.05, "O1": -1.2, "O2": -1.05, "O3": -1.05, "O4": -1.06, "O5": -1.06}, "mean_basin_volumes_Å3": {"N": 11.5, "H": 5.5, "Cu": 12.2, "C": 8.9, "O": 16.4, "Cl": 5.3}}, "ground_state": {"method": "r²SCAN+rVV10", "program": "our DFT code", "energy_above_hull_meV_per_atom": 423, "magnetic_order": "antiferromagnetic"}, "run_times": {"this_property": ["Our DFT code, r²SCAN+rVV10 single point with Bader charges (74 atoms, 72 k-points, spin-polarised): 6.0 min on 16 vCPUs (Intel Xeon)."]}}